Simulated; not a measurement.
{"formula": "CoPt4Cu2", "space_group": "Cmmm", "property": "orbital make-up of the electronic states", "method": {"name": "r²SCAN, with Löwdin's projections of the states", "program": "our DFT code", "known_error": "In our tests on 61 crystals, our DFT code and VASP agreed within 0.05 eV on a centre and 1 point on a share nine times in ten, but another choice of orbitals often changes a share by 10 to 60% of itself, and typically moves a centre by 0.1 eV, or by 0.3 for an early metal's d and 0.7 for a metal's p."}, "notes": ["Our DFT code projects the states on free atoms' orbitals, made orthogonal by Löwdin's method, and our own script averages over energy, so counts and shares are approximate.", "A shell's centre is the mean energy of the middle 80% of its filled states, over all its element's atoms, and its marks are the means around their 10% and 90% points. Its count includes its share of the bonds, so a formally empty shell has one too.", "Energies are from the Fermi level, and states are counted down to −12 eV. A shell may have gaps between its marks, so its centre is a mean and needn't be a level. Weight in a distant band can pull a mark far out, and the centre too.", "Densities of states are of both spins, and are converged to about 5%, except beside narrow peaks and in dips. Those at the Fermi level are averaged over about 0.1 eV, so beside a steep edge they take in its tail.", "The rest of the states lies in shells that aren't named, such as most elements' outer s, or in no orbital, as between the atoms. Most metals' empty p shells aren't projected on, so their neighbours' counts and shares take in part of that weight.", "These states are calculated without spin–orbit coupling, which would split Pt 5d.", "The remaining notes are on the crystal's structure and ground state.", "r²SCAN puts the magnetic metals Cr, Fe and Co too low in energy beside many of their compounds, so one that has been made can seem unstable, most of all where that element is among its competing phases.", "r²SCAN can give a metal moments that are too large, or that the real one lacks, and can choose the wrong order."], "structure": {"cell": {"a": 3.943, "b": 18.302, "c": 2.681}, "sites": [["Co", "2a", 0, 0, 0], ["Pt", "4i", 0, 0.1535, 0], ["Pt", "4j", 0, 0.4281, 0.5], ["Cu", "4j", 0, 0.2859, 0.5]], "relaxed_in": "r²SCAN", "starting_structure": "a calculated one from the Alexandria database"}, "values": {"filled_shells": {"Co 3d": {"electrons_per_atom": 7.6, "centre_eV": -2.77, "lower_mark_eV": -5.0, "upper_mark_eV": -0.6}, "Pt 5d": {"electrons_per_atom": 9.1, "centre_eV": -3.25, "lower_mark_eV": -5.8, "upper_mark_eV": -0.6}, "Cu 3d": {"electrons_per_atom": 9.7, "centre_eV": -2.47, "lower_mark_eV": -4.3, "upper_mark_eV": -1.0}}, "states_at_the_fermi_level_per_eV_per_atom": 0.69, "mean_states_per_eV_per_atom_in_ranges_from_the_fermi_level": {"−1.5 to 0 eV": 1.45, "−0.3 to 0 eV": 1.11, "0 to 0.3 eV": 0.57, "0 to 1.5 eV": 0.53}, "shares_at_the_fermi_level_percent": {"Pt 5d": 55, "Co 3d": 21, "Cu 3d": 10, "the rest": 14}, "states_at_the_fermi_level_per_eV_per_atom_of_its_element": {"Co 3d": 1.01, "Pt 5d": 0.66, "Cu 3d": 0.24}}, "ground_state": {"method": "r²SCAN", "program": "our DFT code", "energy_above_hull_meV_per_atom": 92, "magnetic_order": "ferromagnetic"}, "notes_on_the_results": {"notes": ["Within 1.5 eV of the Fermi level the density of states, per eV and atom and averaged over about 0.1 eV, is highest (1.70) at the lower end of that range. Within 1.5 eV of the Fermi level it is lowest (0.33) at the upper end of that range."]}, "run_times": {"this_property": ["Our DFT code, r²SCAN single point with density of states, 2 runs (7 atoms, 6,936-point k-mesh for the density of states, spin-polarised): 96 s (1,053 k-points) and 3.0 min (3,920 k-points) on 16 vCPUs (AMD EPYC)."]}}